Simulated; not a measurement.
{"formula": "WAl4", "space_group": "Cm", "property": "relaxed structure and ground state", "method": {"name": "r²SCAN+rVV10", "program": "dft", "spin_orbit_shift_from": {"band gap": "r²SCAN+rVV10+SOC", "formation energy": "r²SCAN+rVV10+SOC"}, "in_general": "The crystal is relaxed with density functional theory in a plane-wave PAW code, using r²SCAN+rVV10, with spin. That is r²SCAN, a meta-GGA functional, with the nonlocal rVV10 term for dispersion forces. DFT starts from a learned potential's guess (PET-MAD or PET-OMat) where that lies near the starting structure, and from the starting structure too where the guess goes far. A few collinear magnetic orders are tried wherever a moment survives, and the relaxation keeps the starting symmetry unless such an order lowers it. All this is at 0 K, for perfectly ordered crystals, without zero-point energy, spin–orbit coupling or a Hubbard U."}, "structure": {"cell": {"a": 5.234, "b": 17.66, "c": 5.192, "beta": 99.73}, "sites": [["W", "2a", 0, 0, 0], ["W", "4b", 0.1616, 0.3635, 0.6643], ["Al", "2a", 0.4862, 0, 0.8403], ["Al", "2a", 0.8437, 0, 0.4791], ["Al", "4b", 0.1753, 0.1181, 0.7762], ["Al", "4b", 0.298, 0.2338, 0.4137], ["Al", "4b", 0.318, 0.3751, 0.1882], ["Al", "4b", 0.3371, 0.0769, 0.3025], ["Al", "4b", 0.4678, 0.2495, 0.9222]], "relaxed_in": "r²SCAN+rVV10", "starting_structure": "a calculated one from the Materials Project", "before_relaxation": {"space_group": "Cm", "cell": {"a": 5.238, "b": 17.684, "c": 5.199, "beta": 99.7}, "sites": [["W", "2a", 0, 0, 0], ["W", "4b", 0.1607, 0.3634, 0.6632], ["Al", "2a", 0.486, 0, 0.8409], ["Al", "2a", 0.8436, 0, 0.4792], ["Al", "4b", 0.1753, 0.1183, 0.7773], ["Al", "4b", 0.2987, 0.2342, 0.4128], ["Al", "4b", 0.3148, 0.3754, 0.1868], ["Al", "4b", 0.3345, 0.077, 0.3039], ["Al", "4b", 0.4672, 0.2497, 0.9216]]}}, "values": {"volume_Å3_per_atom": 15.77, "density_g_per_cm3": 6.15, "formation_energy_eV_per_atom": -0.139, "cohesive_energy_eV_per_atom": 4.81, "band_gap_eV": 0.0, "formation_energy_with_spin_orbit_eV_per_atom": -0.129, "band_gap_with_spin_orbit_eV": 0.0, "magnetic_order": "none"}, "notes_on_the_results": {"notes": ["Relaxed WAl₄: space group Cm, 15 atoms in the primitive cell, 15.77 Å³ per atom, 6.15 g/cm³", "Neighbours: W1 has 10 Al at 2.55 to 2.81 Å and 2 W at 3.31 Å. W2 has 11 Al at 2.54 to 2.82 Å and 1 W at 3.31 Å. Al1 and Al2 have 9 Al at 2.63 to 3.19 Å and 4 W at 2.68 to 2.82 Å. Al3 has 3 W (1 at 2.63, 1 at 2.67 and 1 at 2.72 Å) and 9 Al at 2.63 to 3.30 Å. Al4 has 9 Al at 2.65 to 3.22 Å and 2 W at 2.73 and 2.79 Å. Al5 has 3 W (1 at 2.65, 1 at 2.71 and 1 at 2.74 Å) and 10 Al at 2.66 to 3.30 Å. Al6 has 2 W at 2.54 and 2.55 Å and 10 Al at 2.72 to 3.19 Å [distorted icosahedron]. Al7 has 9 Al at 2.62 to 3.04 Å and 2 W at 2.70 and 2.77 Å.", "Formation energy: −0.139 eV per atom, from bcc W (space group Im-3m) and fcc Al (space group Fm-3m).", "Cohesive energy: 4.81 eV per atom, from free atoms. The elements' own are W 8.40, Al 3.74. The calculated values leave out spin–orbit coupling, which lowers the cohesive energy of this crystal by 0.08 eV per atom, to 4.73. That estimate combines the change in its formation energy with those in the elements' own cohesive energies.", "Magnetism: no moments. No lower state came from starting with parallel or opposed spins.", "Band gap (r²SCAN+rVV10): none, so it is a metal. The density of states at the Fermi level, averaged over about 0.1 eV, is 0.33 per eV per atom.", "In r²SCAN+rVV10 it is a metal with spin–orbit coupling and without it. The coupling lowers the density of states at the Fermi level by 0.02 per eV per atom, to 0.31.", "In r²SCAN+rVV10 the coupling raises the formation energy by 0.010 eV per atom, to −0.129."]}, "run_times": {"this_calculation": ["r²SCAN+rVV10 single point (15 atoms, 40 k-points, spin-polarised): 16 s on 4 vCPUs (AMD EPYC).", "r²SCAN+rVV10 single point, 12 runs: from 7 s (15 atoms, 162 k-points, light settings) to 25 s (30 atoms, 72 k-points, spin-polarised, light settings) on 16 vCPUs, summing to 2.7 min.", "r²SCAN+rVV10 relaxation (15 atoms, 216 k-points, 6 steps): 18 s on 16 vCPUs (Intel Xeon).", "r²SCAN+rVV10 single point with band energies (15 atoms, 224 k-points, bands at 346 k-points): 37 s on 16 vCPUs (AMD EPYC).", "r²SCAN+rVV10 single point with density of states (15 atoms, 108 k-points, 864-point k-mesh for the density of states): 19 s on 16 vCPUs (Intel Xeon).", "r²SCAN+rVV10+SOC single point with density of states (15 atoms, 108 k-points, 864-point k-mesh for the density of states): 61 s on 16 vCPUs (Intel Xeon).", "Together these used 81 vCPU-minutes."]}}